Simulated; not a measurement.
{"formula": "Mn2VSbO6", "space_group": "P2_1/c", "property": "electric field gradients and quadrupole couplings", "method": {"name": "r²SCAN+U (U = 1.7 eV on Mn and 1 eV on V)", "program": "dft", "known_error": "In our tests on 74 crystals, none a known magnet or with a U, 83 quadrupole couplings lay typically 10% from the measured ones, but small ones can be far off, and in four salts with nearly degenerate d orbitals Fe's Mössbauer splittings were mostly 1.6 to 3 times too large."}, "notes": ["The gradients are for atoms at rest. Vzz is the tensor's principal value of largest size. A coupling is the size of eQVzz/h, for the isotope's tabulated quadrupole moment Q (Stone, IAEA, INDC(NDS)-0833, 2021). A site's number counts its element's sites in the structure's order.", "Spin–orbit coupling is left out, which can move the gradients at and beside Sb. In our tests it moved some heavy elements' by next to nothing, and Bi's in Bi₂Se₃ by over half.", "The gradients are those of the magnetic state, whose order, uneven filling of the orbitals or slight distortion can give a site a gradient or an asymmetry that the structure's symmetry forbids. Where it makes a site's atoms differ, the largest is given. An NQR line leaves out the hyperfine field of that order, which would split it.", "The remaining notes are on the crystal's structure and ground state.", "In our tests on oxides, the gap in r²SCAN with a U missed measured ones by 0.5 eV on average, and was about as often too wide as too narrow.", "r²SCAN+U can choose the wrong magnetic order, or give one to a crystal that really has none."], "caution": "Some of these results are doubtful; see the notes after them.", "structure": {"cell": {"a": 5.229, "b": 5.378, "c": 9.242, "beta": 123.56}, "sites": [["Mn", "4e", 0.2329, 0.0487, 0.7454], ["V", "2a", 0, 0, 0], ["Sb", "2d", 0.5, 0, 0.5], ["O", "4e", 0.1294, 0.1904, 0.4414], ["O", "4e", 0.2427, 0.6953, 0.4305], ["O", "4e", 0.3783, 0.0601, 0.2566]], "relaxed_in": "r²SCAN+U (U = 1.7 eV on Mn and 1 eV on V)", "starting_structure": "a calculated one from the Open Quantum Materials Database"}, "values": {"sites": {"Mn": {"Vzz_1e21_V_per_m2": -4.19, "asymmetry": 0.36, "isotope": "55Mn", "quadrupole_coupling_size_MHz": 33.5, "highest_NQR_line_MHz": 9.8}, "V": {"Vzz_1e21_V_per_m2": -5.96, "asymmetry": 0.63, "isotope": "51V", "quadrupole_coupling_size_MHz": 7.5, "highest_NQR_line_MHz": 1.54}, "Sb": {"Vzz_1e21_V_per_m2": -1.74, "asymmetry": 0.84, "Vzz_axis": "at 59° to its shortest bond (to O)", "isotope": "121Sb", "quadrupole_coupling_size_MHz": 22.8, "highest_NQR_line_MHz": 6.2}, "O1": {"Vzz_1e21_V_per_m2": 7.24, "asymmetry": 0.21, "isotope": "17O", "quadrupole_coupling_size_MHz": 4.48, "highest_NQR_line_MHz": 1.33}, "O2": {"Vzz_1e21_V_per_m2": 7.59, "asymmetry": 0.31, "isotope": "17O", "quadrupole_coupling_size_MHz": 4.7, "highest_NQR_line_MHz": 1.38}, "O3": {"Vzz_1e21_V_per_m2": 7.57, "asymmetry": 0.33, "isotope": "17O", "quadrupole_coupling_size_MHz": 4.69, "highest_NQR_line_MHz": 1.38}}}, "ground_state": {"method": "r²SCAN+U", "program": "dft", "energy_above_hull_meV_per_atom": 35, "magnetic_order": "antiferromagnetic"}, "notes_on_the_results": {"notes": ["By Löwdin's projections, Sb's p orbital along the axis of Vzz holds 0.62 electrons, and the two across it 0.61 each on average. These counts move charge from anions to cations, so they compare only between sites with like neighbours, and to about 0.03 electron. In our tests an imbalance of under 0.2 electron followed the gradient poorly.", "Where the asymmetry is near 1, Vzz's sign and axis say little.", "The remaining notes are on the crystal's structure and ground state.", "The electrons with a U may settle in several states, and this is the lowest that a search found in this cell."]}, "run_times": {"this_property": ["r²SCAN+U single point with electric field gradients (40 atoms, 96 k-points, spin-polarised): 50 s on 16 vCPUs (AMD EPYC).", "r²SCAN+U single point (40 atoms, 96 k-points, spin-polarised): 73 s on 16 vCPUs (AMD EPYC).", "Together these used 33 vCPU-minutes."]}}